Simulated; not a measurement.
{"molecule": "AlH2(OSiH3)", "what": "The cross section and rate for the ionisation of dihydrido(siloxo)aluminium by electrons, with its polarisability, in the gas", "formula": "H5AlOSi", "ligands": {"OSiH3": "siloxo"}, "about": "Each species is calculated as one molecule in vacuum, in its lowest form found. Molecules are chosen to fill series, and some have never been made.", "series": ["The ions of Al(OSiH3)X2, in the gas", "The ions of AlH2X, in the gas", "The ions of AlHₙ(OSiH3), in the gas"], "method": {"structure": "The lowest form found of the neutral, a singlet, from starts that the learned potential OrbMol-v2 proposed. It was relaxed in ωB97X-D3(BJ), in PySCF.", "cross_section": "The binary-encounter-Bethe (BEB) model of Kim and Rudd (Phys. Rev. A 50, 3954), a formula with no fitted constant, on the binding and kinetic energies of Hartree–Fock orbitals from PySCF 2.15.1. Those are in def2-TZVP. The level with the largest share (88%) of the orbital that ωB97X-D3(BJ)'s ion lacks is moved to ωB97M-V's vertical ionisation energy, as is any that lies above that, and the others keep Hartree–Fock's energies, which are often too deep. The rates depend strongly on those levels, so they're rougher than the peak. It's the total over all the ions that a collision gives, but leaves out excitation followed by autoionisation. Orbitals of like energies are listed together. Atoms beyond Ne have that basis uncontracted, and SBKJC core potentials, after Huo and Kim (Chem. Phys. Lett. 319, 576). Ionisation from those cores is left out.", "on_G₀W₀'s_levels": "The same sum, on ωB97X-D3(BJ)'s orbitals in that basis, with their binding energies from PySCF's G₀W₀ (density-fitted, by analytic continuation), and with no level moved. Each estimates a band of the photoelectron spectrum, without spin–orbit coupling, though beyond about 20 eV a real band often breaks up into satellites. Levels that DFT puts deeper than 40 eV only keep DFT's energies, and are marked so. A level's make-up is Löwdin's, in the free atoms' orbitals.", "dipole_and_polarisability": "ωB97M-V without its VV10 term, in PySCF, with all electrons in x2c-TZVPPall and diffuse functions. The polarisability is the electronic part alone, from the dipole in small static fields."}, "checks_against_measurements": ["On 13 measured peak cross sections of main-group molecules (etchants, CO2 and halides of Si, Ga, Ge and Sn), BEB on Hartree–Fock's levels is off by a mean of 1.54 Å² (20.6%), and it misses the limits that were set beforehand (20% in values, 50% in their differences, and 85% of those with the right sign). Its mean signed error is -9.8%, and its largest is 3.71 Å². Its differences between related molecules are 38% off, and 10 of the 11 that are clearly not zero have the right sign. On those 13, BEB on G₀W₀'s levels is off by 22.7%, and misses the limits too. On 7 more (alcohols, oxides of nitrogen and C2H2), which are too few to judge, the two are off by 12.5% and 20.6%, or 16.1% and 19.5% with a rough value for SiMe4.", "The rates, and the cross sections away from the peak, aren't checked.", "On 240 measured photoelectron bands up to 20 eV, of 50 small closed-shell molecules with no metal (matched in order), G₀W₀ is off by a mean of 0.24 eV (1.6%) and at most 1.0 eV, which passes the limit of 3% that was set beforehand. On 58 measured first bands of closed shells, many with heavy atoms, G₀W₀ is off by a mean of 0.15 eV (1.3%) and at most 0.5 eV, which passes the limit of 3% that was set beforehand. Radicals' aren't checked.", "On 16 measured polarisabilities (of hydrides, halides, three metallocenes and OsO4), ωB97M-V is off by a mean of 0.31 Å³ (3.6%), which passes the limit of 6% that was set beforehand, as do its trends. It had no case like this one, so this counts as unchecked."], "vertical_ionisation_energy_eV": {"ωB97M-V": 10.65, "PBE0-D3(BJ)": 10.22, "r²SCAN-D4": 9.95, "B2GP-PLYP-D3(BJ)": 10.71, "CCSD(T)": 10.91}, "Hartree–Fock_orbitals_[binding_eV,kinetic_eV,electrons]": [[11.5, 21.2, 2, "moved to the ionisation energy"], [12.3, 26.8, 2], [12.5, 20.0, 2], [14.0, 16.3, 2], [15.1, 42.0, 4], [16.7, 26.9, 2], [20.3, 30.2, 2], [35.5, 72.1, 2], [558.9, 794.3, 2]], "BEB_cross_section_Å²": {"12 eV": 0.193, "15 eV": 1.16, "20 eV": 3.4, "30 eV": 6.46, "50 eV": 8.61, "70 eV": 8.92, "100 eV": 8.52, "200 eV": 6.57, "500 eV": 3.77, "1000 eV": 2.26}, "its_peak": {"eV": 68, "Å²": 8.92}, "BEB_rate_coefficient_for_Maxwellian_electrons_m³_per_s": {"kT = 2 eV": {"value": 1.7e-16, "with_the_methods'_highest_and_lowest_ionisation_energies": [1.5e-16, 2.2e-16]}, "kT = 3 eV": {"value": 1.6e-15, "with_the_methods'_highest_and_lowest_ionisation_energies": [1.5e-15, 1.9e-15]}, "kT = 5 eV": {"value": 1.2e-14, "with_the_methods'_highest_and_lowest_ionisation_energies": [1.1e-14, 1.3e-14]}, "kT = 10 eV": {"value": 6.3e-14, "with_the_methods'_highest_and_lowest_ionisation_energies": [6.2e-14, 6.7e-14]}}, "on_G₀W₀'s_levels": {"G₀W₀_levels_[binding_eV,kinetic_eV,electrons,make-up]": [[11.1, 27.9, 2, "58% H 1s, 26% O 2p"], [11.7, 31.8, 2, "46% H 1s, 34% O 2p"], [12.1, 19.5, 2, "56% H 1s"], [13.5, 20.1, 2, "49% H 1s, 20% Al 3s"], [13.9, 37.0, 4, "56% O 2p, 22% Si 3p"], [15.7, 27.5, 2, "34% H 1s, 31% O 2p"], [18.8, 27.0, 2, "40% O 2p, 30% Si 3s"], [30.3, 72.6, 2, "78% O 2s"], [522.6, 793.8, 2, "100% O 1s", "DFT's"]], "BEB_cross_section_Å²": {"12 eV": 0.119, "15 eV": 1.28, "20 eV": 3.7, "30 eV": 6.89, "50 eV": 9.15, "70 eV": 9.47, "100 eV": 9.03, "200 eV": 6.96, "500 eV": 3.99, "1000 eV": 2.39}, "its_peak": {"eV": 68, "Å²": 9.47}, "BEB_rate_coefficient_for_Maxwellian_electrons_m³_per_s": {"kT = 2 eV": 1.7e-16, "kT = 3 eV": 1.7e-15, "kT = 5 eV": 1.2e-14, "kT = 10 eV": 6.8e-14}, "agreement": "Its first level, at 11.12 eV, is 4% above ωB97M-V's vertical ionisation energy. Its peak is 6% above that on Hartree–Fock's levels, and its rate at kT = 3 eV is 5% above theirs."}, "in_ωB97M-V": {"dipole_moment_D": 0.45, "mean_polarisability_Å³": 8.5}, "atoms_in_ωB97X-D3(BJ)_Å": "Al 0.000 0.000 0.000; H 0.253 -0.418 -1.499; H 0.351 1.422 0.583; Si -1.328 -2.242 2.037; O -0.685 -1.135 1.036; H -2.811 -2.177 1.975; H -0.895 -1.987 3.434; H -0.891 -3.606 1.645", "run_times": ["ωB97X-D3(BJ) relaxations of a neutral species, with its vibrations, and its single points in four functionals and with spin–orbit coupling, and its ions at that structure, its Hartree–Fock orbitals and its dipole in small fields, in PySCF (8 atoms): 183 s on 4 vCPUs (AMD EPYC).", "ωB97X-D3(BJ) single points of a neutral and its cation, with the neutral's Hartree–Fock orbitals and G0W0 levels, in PySCF (8 atoms): 44 s on 4 vCPUs (Intel Xeon)."]}